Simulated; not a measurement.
{"formula": "Ca2Ni3IrGe4", "space_group": "P-4m2", "property": "Mössbauer parameters", "of": {"nucleus": "193Ir"}, "method": {"name": "r²SCAN", "program": "dft", "known_error": "These runs use's own PAW data, which differ from the ground state's."}, "notes": ["Spin–orbit coupling is left out, which can move the gradients at and beside Ir. In our tests it moved some heavy elements' by next to nothing, and Bi's in Bi₂Se₃ by over half."], "values": {"sites": {"Ir": {"isomer_shift_mm_per_s": 0.02, "quadrupole_splitting_mm_per_s": -0.09, "Vzz_1e21_V_per_m2": -0.58, "asymmetry": 0, "Vzz_axis": "along c"}}}, "structure": {"cell": {"a": 4.029, "c": 10.087}, "sites": [["Ca", "2g", 0, 0.5, 0.2574], ["Ni", "1a", 0, 0, 0], ["Ni", "2g", 0, 0.5, 0.6268], ["Ir", "1b", 0.5, 0.5, 0], ["Ge", "1c", 0.5, 0.5, 0.5], ["Ge", "1d", 0, 0, 0.5], ["Ge", "2g", 0, 0.5, 0.8621]], "relaxed_in": "r²SCAN", "starting_structure": "a calculated one from the Alexandria database"}, "ground_state": {"method": "r²SCAN", "program": "dft", "energy_above_hull_meV_per_atom": 13, "magnetic_order": "none"}, "notes_on_the_results": {"notes": ["The parameters are for atoms at rest. Velocities are for the γ ray of 73 keV. The splitting has the sign of eQVzz, for the ground level's tabulated quadrupole moment Q of +751 mb (Stone, IAEA, INDC(NDS)-0833, 2021).", "At Ir, a coarser mesh of k-points changes the quadrupole splitting by 0.02 mm/s.", "By Löwdin's projections in the DFT code, Ir's d orbitals hold 8.10 electrons, and dxy + dx²−y² − (dxz + dyz)/2 − dz² is −0.11, with z along the axis of Vzz. These counts move charge from anions to cations, so they compare only between sites with like neighbours, and to about 0.03 electron. A positive imbalance makes Vzz more positive, but uneven p orbitals, which aren't counted, often outweigh it.", "The isomer shift is against Ir metal, from the density at the nucleus by a straight line that is fitted to the measured shifts of 7 sites. So few sites make the known error itself unsure, and five of them are complex ions, which we calculated in salts of our own choice."]}, "run_times": {"this_property": ["r²SCAN single point with electric field gradients (10 atoms, 2,400 k-points): 98 s on 4 vCPUs (Intel Xeon).", "r²SCAN single point with electric field gradients on a coarser k-mesh as a check (10 atoms, 1,152 k-points): 94 s on 4 vCPUs (Intel Xeon).", "r²SCAN single point (10 atoms, 576 k-points): 41 s on 4 vCPUs (Intel Xeon).", "Together these used 16 vCPU-minutes."]}}